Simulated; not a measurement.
{"material": "amorphous Ge₀.₇Al₀.₃O₁.₈₅ on GaN", "family": "amorphous insulators on GaN and silicon carbide", "design": {"channel": "GaN", "host": "Ge", "guest": "Al", "share": 0.3, "nitrogen": 0}, "what": "one periodic stack of amorphous Ge₀.₇Al₀.₃O₁.₈₅ and GaN(0001), with two interfaces", "formula": "Al12Ga120Ge28H18N120O83", "method": "Quenched from the melt with the learned potential PET-MAD, and partly relaxed in r²SCAN with the channel's inner planes held. The barriers use this stack's line-up, HSE06 edges for the channel, and dielectric-dependent PBE0 edges for the vibrating glass. The channel is two mirrored halves, whose backs are capped with hydrogen and face each other across a gap.", "check_against_measurements": {"summary": "Barriers for holes were compared with 18 photoemission values from three groups, mostly of simple oxides on GaN. A change of insulator within one group's values was 0.63 eV off, against 1.03 eV for predicting no change, but among the metal oxides alone it was hardly better than predicting no change. Barriers for electrons failed the same check (1.6 eV off, no better than no change), and oxynitrides, the interface's own dipole and the other properties are unchecked.", "properties": {"barrier for holes": {"bar": "missed, with an error in a change of 0.63 eV, where 0.5 was allowed and predicting no change gives 1.03", "least_change_taken_as_resolved": "0.65 eV"}}, "failed": {"barrier for electrons": "an error in a change of 1.63 eV, against a bar of 0.50 and 1.60 for predicting no change"}}, "known_limit": "Against 12 measured cases on GaN and SiC, ten of this method's conduction edges were within about 0.8 eV, as often high as low. MgO's was about 3 eV too low, and that of an oxide of Al and Ti 1.5 eV too high. So a change in the barrier for electrons between insulators was no better than predicting none.", "caveats": ["By our own rule, a cell is partly crystallised if its cations' strongest Bragg peak is over half a perfect crystal's. Glassy ones have 0.15 to 0.4 of it, and some lie between.", "The hybrid's gaps of these glasses can miss those of real films by about 2 eV either way. Silica's is 9.9 eV against a measured 8.9 (Afanas'ev and Stesmans, 2000), and MgO's barriers on GaN are 2.3 eV for holes and 0.1 for electrons, against a measured 1.2 and 2.8 (Supardan and colleagues, 2019)."], "quench_ps": 13.8, "partly_crystallised": false, "strongest_bragg_peak_of_the_cations": 0.313, "barriers_ev": {"electrons": 1.436, "holes": 2.168}, "r2scan_gap_at_one_k_point_ev": 2.327, "largest_force_left_ev_angstrom": 0.084, "structure_from_learned_potential": {"lattice_angstrom": [[9.567, 5.524, 0.0], [-9.567, 5.524, 0.0], [0.0, 0.0, 46.976]], "sites_fractional": [["Ga", 0.001, 0.4973, 0.5951], ["Ga", 0.1682, 0.8314, 0.5925], ["Ga", 0.0018, 0.997, 0.5972], ["Ga", 0.1836, 0.3365, 0.5967], ["Ga", 0.3361, 0.6696, 0.5967], ["Ga", 0.3328, 0.1682, 0.5997], ["Ga", 0.4968, 0.4968, 0.6013], ["Ga", 0.6693, 0.8325, 0.5976], ["Ga", 0.5059, 0.0084, 0.5982], ["Ga", 0.6767, 0.3381, 0.5963], ["Ga", 0.8349, 0.6671, 0.5962], ["Ga", 0.8394, 0.1711, 0.5966], ["N", 0.1683, 0.665, 0.5822], ["N", 0.3368, 0.0027, 0.5837], ["N", 0.1679, 0.1632, 0.5835], ["N", 0.3413, 0.508, 0.5831], ["N", 0.5037, 0.839, 0.585], ["N", 0.5034, 0.3325, 0.586], ["N", 0.6643, 0.6633, 0.584], ["N", 0.8368, 0.0012, 0.5845], ["N", 0.6724, 0.1696, 0.5828], ["N", 0.8393, 0.5039, 0.582], ["N", 0.0016, 0.8332, 0.5823], ["N", 0.0124, 0.3352, 0.5837], ["Ga", 0.1669, 0.6658, 0.5411], ["Ga", 0.3351, 0.0018, 0.542], ["Ga", 0.1669, 0.1659, 0.5421], ["Ga", 0.3352, 0.5013, 0.5421], ["Ga", 0.5008, 0.8345, 0.5427], ["Ga", 0.5001, 0.3337, 0.5433], ["Ga", 0.6652, 0.6653, 0.5427], ["Ga", 0.8337, 0.9999, 0.5425], ["Ga", 0.6672, 0.167, 0.5418], ["Ga", 0.8338, 0.5007, 0.5413], ["Ga", 0.9992, 0.8332, 0.5413], ["Ga", 0.0021, 0.3334, 0.542], ["N", 0.0, 0.5, 0.5284], ["N", 0.1667, 0.8333, 0.5284], ["N", 0.0, 0.0, 0.5284], ["N", 0.1667, 0.3333, 0.5284], ["N", 0.3333, 0.6667, 0.5284], ["N", 0.3333, 0.1667, 0.5284], ["N", 0.5, 0.5, 0.5284], ["N", 0.6667, 0.8333, 0.5284], ["N", 0.5, 0.0, 0.5284], ["N", 0.6667, 0.3333, 0.5284], ["N", 0.8333, 0.6667, 0.5284], ["N", 0.8333, 0.1667, 0.5284], ["Ga", 0.0, 0.5, 0.4867], ["Ga", 0.1667, 0.8333, 0.4867], ["Ga", 0.0, 0.0, 0.4867], ["Ga", 0.1667, 0.3333, 0.4867], ["Ga", 0.3333, 0.6667, 0.4867], ["Ga", 0.3333, 0.1667, 0.4867], ["Ga", 0.5, 0.5, 0.4867], ["Ga", 0.6667, 0.8333, 0.4867], ["Ga", 0.5, 0.0, 0.4867], ["Ga", 0.6667, 0.3333, 0.4867], ["Ga", 0.8333, 0.6667, 0.4867], ["Ga", 0.8333, 0.1667, 0.4867], ["N", 0.1667, 0.6667, 0.4731], ["N", 0.3333, 1.0, 0.4731], ["N", 0.1667, 0.1667, 0.4731], ["N", 0.3333, 0.5, 0.4731], ["N", 0.5, 0.8333, 0.4731], ["N", 0.5, 0.3333, 0.4731], ["N", 0.6667, 0.6667, 0.4731], ["N", 0.8333, 1.0, 0.4731], ["N", 0.6667, 0.1667, 0.4731], ["N", 0.8333, 0.5, 0.4731], ["N", 0.0, 0.8333, 0.4731], ["N", 1.0, 0.3333, 0.4731], ["Ga", 0.1667, 0.6667, 0.4314], ["Ga", 0.3333, 1.0, 0.4314], ["Ga", 0.1667, 0.1667, 0.4314], ["Ga", 0.3333, 0.5, 0.4314], ["Ga", 0.5, 0.8333, 0.4314], ["Ga", 0.5, 0.3333, 0.4314], ["Ga", 0.6667, 0.6667, 0.4314], ["Ga", 0.8333, 1.0, 0.4314], ["Ga", 0.6667, 0.1667, 0.4314], ["Ga", 0.8333, 0.5, 0.4314], ["Ga", 0.0, 0.8333, 0.4314], ["Ga", 1.0, 0.3333, 0.4314], ["N", 0.0, 0.5, 0.4178], ["N", 0.1667, 0.8333, 0.4178], ["N", 0.0, 0.0, 0.4178], ["N", 0.1667, 0.3333, 0.4178], ["N", 0.3333, 0.6667, 0.4178], ["N", 0.3333, 0.1667, 0.4178], ["N", 0.5, 0.5, 0.4178], ["N", 0.6667, 0.8333, 0.4178], ["N", 0.5, 0.0, 0.4178], ["N", 0.6667, 0.3333, 0.4178], ["N", 0.8333, 0.6667, 0.4178], ["N", 0.8333, 0.1667, 0.4178], ["Ga", 0.0, 0.5, 0.3761], ["Ga", 0.1667, 0.8333, 0.3761], ["Ga", 0.0, 0.0, 0.3761], ["Ga", 0.1667, 0.3333, 0.3761], ["Ga", 0.3333, 0.6667, 0.3761], ["Ga", 0.3333, 0.1667, 0.3761], ["Ga", 0.5, 0.5, 0.3761], ["Ga", 0.6667, 0.8333, 0.3761], ["Ga", 0.5, 0.0, 0.3761], ["Ga", 0.6667, 0.3333, 0.3761], ["Ga", 0.8333, 0.6667, 0.3761], ["Ga", 0.8333, 0.1667, 0.3761], ["N", 0.1667, 0.6667, 0.3625], ["N", 0.3333, 1.0, 0.3625], ["N", 0.1667, 0.1667, 0.3625], ["N", 0.3333, 0.5, 0.3625], ["N", 0.5, 0.8333, 0.3625], ["N", 0.5, 0.3333, 0.3625], ["N", 0.6667, 0.6667, 0.3625], ["N", 0.8333, 1.0, 0.3625], ["N", 0.6667, 0.1667, 0.3625], ["N", 0.8333, 0.5, 0.3625], ["N", 0.0, 0.8333, 0.3625], ["N", 1.0, 0.3333, 0.3625], ["H", 0.3333, 1.0, 0.3408], ["H", 0.1667, 0.1667, 0.3408], ["H", 0.3333, 0.5, 0.3408], ["H", 0.5, 0.8333, 0.3408], ["H", 0.6667, 0.6667, 0.3408], ["H", 0.6667, 0.1667, 0.3408], ["H", 0.8333, 0.5, 0.3408], ["H", 0.0, 0.8333, 0.3408], ["H", 1.0, 0.3333, 0.3408], ["Ga", 0.0001, 0.501, 0.0019], ["Ga", 0.1701, 0.8337, 0.0016], ["Ga", 0.0038, 0.0006, 0.9984], ["Ga", 0.1711, 0.3376, 0.0022], ["Ga", 0.3311, 0.6687, 0.0014], ["Ga", 0.337, 0.1683, 0.0017], ["Ga", 0.501, 0.5017, 0.9997], ["Ga", 0.6622, 0.8334, 0.997], ["Ga", 0.5044, 0.0051, 0.0014], ["Ga", 0.6711, 0.3346, 0.0004], ["Ga", 0.8396, 0.6685, 0.9953], ["Ga", 0.8395, 0.1693, 0.001], ["N", 0.1655, 0.668, 0.0151], ["N", 0.3364, 0.0005, 0.0149], ["N", 0.168, 0.1688, 0.0138], ["N", 0.3367, 0.5042, 0.0144], ["N", 0.5015, 0.8356, 0.0135], ["N", 0.5034, 0.3366, 0.0136], ["N", 0.6712, 0.6705, 0.0107], ["N", 0.8328, 0.9956, 0.0118], ["N", 0.6726, 0.1691, 0.0147], ["N", 0.8336, 0.5042, 0.0134], ["N", 0.0018, 0.8333, 0.0129], ["N", 0.0043, 0.3356, 0.0154], ["Ga", 0.1664, 0.6669, 0.056], ["Ga", 0.3337, 0.9997, 0.0559], ["Ga", 0.1662, 0.1663, 0.0553], ["Ga", 0.3341, 0.5006, 0.0556], ["Ga", 0.501, 0.8338, 0.0551], ["Ga", 0.5008, 0.3342, 0.0551], ["Ga", 0.6685, 0.6679, 0.0536], ["Ga", 0.8331, 0.9986, 0.0542], ["Ga", 0.6678, 0.1674, 0.0556], ["Ga", 0.8333, 0.5015, 0.0548], ["Ga", 0.9993, 0.8326, 0.0544], ["Ga", 0.0005, 0.3336, 0.056], ["N", 0.0, 0.5, 0.0689], ["N", 0.1667, 0.8333, 0.0689], ["N", 0.0, 0.0, 0.0689], ["N", 0.1667, 0.3333, 0.0689], ["N", 0.3333, 0.6667, 0.0689], ["N", 0.3333, 0.1667, 0.0689], ["N", 0.5, 0.5, 0.0689], ["N", 0.6667, 0.8333, 0.0689], ["N", 0.5, 0.0, 0.0689], ["N", 0.6667, 0.3333, 0.0689], ["N", 0.8333, 0.6667, 0.0689], ["N", 0.8333, 0.1667, 0.0689], ["Ga", 0.0, 0.5, 0.1106], ["Ga", 0.1667, 0.8333, 0.1106], ["Ga", 0.0, 0.0, 0.1106], ["Ga", 0.1667, 0.3333, 0.1106], ["Ga", 0.3333, 0.6667, 0.1106], ["Ga", 0.3333, 0.1667, 0.1106], ["Ga", 0.5, 0.5, 0.1106], ["Ga", 0.6667, 0.8333, 0.1106], ["Ga", 0.5, 0.0, 0.1106], ["Ga", 0.6667, 0.3333, 0.1106], ["Ga", 0.8333, 0.6667, 0.1106], ["Ga", 0.8333, 0.1667, 0.1106], ["N", 0.1667, 0.6667, 0.1242], ["N", 0.3333, 1.0, 0.1242], ["N", 0.1667, 0.1667, 0.1242], ["N", 0.3333, 0.5, 0.1242], ["N", 0.5, 0.8333, 0.1242], ["N", 0.5, 0.3333, 0.1242], ["N", 0.6667, 0.6667, 0.1242], ["N", 0.8333, 1.0, 0.1242], ["N", 0.6667, 0.1667, 0.1242], ["N", 0.8333, 0.5, 0.1242], ["N", 0.0, 0.8333, 0.1242], ["N", 1.0, 0.3333, 0.1242], ["Ga", 0.1667, 0.6667, 0.1659], ["Ga", 0.3333, 1.0, 0.1659], ["Ga", 0.1667, 0.1667, 0.1659], ["Ga", 0.3333, 0.5, 0.1659], ["Ga", 0.5, 0.8333, 0.1659], ["Ga", 0.5, 0.3333, 0.1659], ["Ga", 0.6667, 0.6667, 0.1659], ["Ga", 0.8333, 1.0, 0.1659], ["Ga", 0.6667, 0.1667, 0.1659], ["Ga", 0.8333, 0.5, 0.1659], ["Ga", 0.0, 0.8333, 0.1659], ["Ga", 1.0, 0.3333, 0.1659], ["N", 0.0, 0.5, 0.1795], ["N", 0.1667, 0.8333, 0.1795], ["N", 0.0, 0.0, 0.1795], ["N", 0.1667, 0.3333, 0.1795], ["N", 0.3333, 0.6667, 0.1795], ["N", 0.3333, 0.1667, 0.1795], ["N", 0.5, 0.5, 0.1795], ["N", 0.6667, 0.8333, 0.1795], ["N", 0.5, 0.0, 0.1795], ["N", 0.6667, 0.3333, 0.1795], ["N", 0.8333, 0.6667, 0.1795], ["N", 0.8333, 0.1667, 0.1795], ["Ga", 0.0, 0.5, 0.2212], ["Ga", 0.1667, 0.8333, 0.2212], ["Ga", 0.0, 0.0, 0.2212], ["Ga", 0.1667, 0.3333, 0.2212], ["Ga", 0.3333, 0.6667, 0.2212], ["Ga", 0.3333, 0.1667, 0.2212], ["Ga", 0.5, 0.5, 0.2212], ["Ga", 0.6667, 0.8333, 0.2212], ["Ga", 0.5, 0.0, 0.2212], ["Ga", 0.6667, 0.3333, 0.2212], ["Ga", 0.8333, 0.6667, 0.2212], ["Ga", 0.8333, 0.1667, 0.2212], ["N", 0.1667, 0.6667, 0.2348], ["N", 0.3333, 1.0, 0.2348], ["N", 0.1667, 0.1667, 0.2348], ["N", 0.3333, 0.5, 0.2348], ["N", 0.5, 0.8333, 0.2348], ["N", 0.5, 0.3333, 0.2348], ["N", 0.6667, 0.6667, 0.2348], ["N", 0.8333, 1.0, 0.2348], ["N", 0.6667, 0.1667, 0.2348], ["N", 0.8333, 0.5, 0.2348], ["N", 0.0, 0.8333, 0.2348], ["N", 1.0, 0.3333, 0.2348], ["H", 0.3333, 1.0, 0.2565], ["H", 0.1667, 0.1667, 0.2565], ["H", 0.3333, 0.5, 0.2565], ["H", 0.5, 0.8333, 0.2565], ["H", 0.6667, 0.6667, 0.2565], ["H", 0.6667, 0.1667, 0.2565], ["H", 0.8333, 0.5, 0.2565], ["H", 0.0, 0.8333, 0.2565], ["H", 1.0, 0.3333, 0.2565], ["O", 0.4732, 0.7283, 0.8573], ["O", 0.0343, 0.5149, 0.8655], ["O", 0.3445, 0.8279, 0.7281], ["Ge", 0.8117, 0.1535, 0.7139], ["Al", 0.6433, 0.4796, 0.7567], ["Ge", 0.0609, 0.4981, 0.7048], ["O", 0.2261, 0.5406, 0.8252], ["O", 0.5742, 0.357, 0.727], ["Ge", 0.155, 0.6514, 0.6478], ["O", 0.3148, 0.0885, 0.6391], ["O", 0.7307, 0.1238, 0.7965], ["O", 0.5158, 0.8391, 0.6835], ["Al", 0.8968, 0.5928, 0.8009], ["Al", 0.8854, 0.4176, 0.7609], ["O", 0.7061, 0.014, 0.854], ["O", 0.8454, 0.689, 0.6347], ["O", 0.5393, 0.5373, 0.6417], ["Ge", 0.5112, 0.8403, 0.7196], ["O", 0.9476, 0.2711, 0.8332], ["O", 0.8846, 0.1822, 0.9631], ["O", 0.6849, 0.3298, 0.9619], ["O", 0.5211, 0.2274, 0.9131], ["O", 0.7187, 0.3676, 0.6344], ["O", 0.1392, 0.6559, 0.6849], ["Ge", 0.2653, 0.7569, 0.9387], ["O", 0.482, 0.2952, 0.6673], ["O", 0.9351, 0.7521, 0.8933], ["Al", 0.682, 0.9032, 0.669], ["Al", 0.0861, 0.4074, 0.8499], ["Al", 0.7959, 0.72, 0.7127], ["O", 0.4157, 0.0465, 0.6938], ["O", 0.0254, 0.9872, 0.6363], ["O", 0.7338, 0.6425, 0.7441], ["Ge", 0.1888, 0.0064, 0.948], ["O", 0.3114, 0.6721, 0.9633], ["O", 0.0054, 0.4875, 0.9636], ["Ge", 0.6474, 0.8456, 0.8669], ["Ge", 0.0239, 0.8735, 0.757], ["Al", 0.325, 0.8932, 0.7644], ["O", 0.1914, 0.3571, 0.8677], ["O", 0.8731, 0.6866, 0.9569], ["O", 0.6195, 0.8235, 0.9563], ["Ge", 0.0067, 0.5148, 0.901], ["Ge", 0.6052, 0.189, 0.9396], ["Al", 0.6303, 0.388, 0.6911], ["O", 0.091, 0.0151, 0.7798], ["O", 0.3138, 0.3425, 0.6261], ["O", 0.998, 0.5016, 0.7918], ["O", 0.361, 0.2147, 0.8671], ["O", 0.7791, 0.0724, 0.6815], ["O", 0.3939, 0.5827, 0.9172], ["O", 0.8589, 0.2049, 0.6346], ["O", 0.2468, 0.235, 0.7304], ["Ge", 0.8981, 0.7608, 0.8571], ["Ge", 0.7065, 0.6672, 0.6551], ["O", 0.0379, 0.9979, 0.9602], ["O", 0.1545, 0.8058, 0.6337], ["Ge", 0.2895, 0.3023, 0.8492], ["O", 0.5329, 0.029, 0.9622], ["O", 0.6598, 0.0027, 0.7337], ["O", 0.7393, 0.7891, 0.6845], ["O", 0.1322, 0.9005, 0.6855], ["Ge", 0.3664, 0.3708, 0.6629], ["Ge", 0.1857, 0.5894, 0.7913], ["O", 0.3381, 0.1465, 0.9634], ["Ge", 0.2636, 0.9151, 0.7084], ["Ge", 0.5863, 0.9366, 0.9317], ["Ge", 0.4171, 0.6048, 0.8305], ["Al", 0.4159, 0.3691, 0.7279], ["O", 0.7421, 0.5698, 0.686], ["O", 0.974, 0.1768, 0.7243], ["O", 0.8859, 0.0019, 0.8138], ["O", 0.2518, 0.5264, 0.7661], ["O", 0.6377, 0.8427, 0.9051], ["O", 0.1994, 0.8533, 0.9608], ["Ge", 0.3555, 0.1898, 0.9034], ["Ge", 0.8181, 0.1065, 0.8251], ["O", 0.2257, 0.0169, 0.9119], ["O", 0.664, 0.6067, 0.9156], ["O", 0.8652, 0.6211, 0.835], ["O", 0.7445, 0.7713, 0.8555], ["O", 0.045, 0.9097, 0.8421], ["O", 0.0224, 0.3703, 0.9134], ["Ge", 0.8158, 0.3098, 0.6541], ["O", 0.4928, 0.6824, 0.7987], ["O", 0.3036, 0.6561, 0.6356], ["O", 0.2016, 0.9202, 0.7432], ["O", 0.4767, 0.0441, 0.7675], ["O", 0.665, 0.2454, 0.6806], ["O", 0.7835, 0.2507, 0.7436], ["O", 0.1768, 0.3646, 0.9613], ["O", 0.6816, 0.824, 0.6365], ["Ge", 0.1468, 0.9529, 0.6502], ["O", 0.9484, 0.8685, 0.725], ["O", 0.5347, 0.0464, 0.6371], ["O", 0.2532, 0.7674, 0.7899], ["O", 0.1934, 0.1943, 0.821], ["O", 0.7606, 0.453, 0.7781], ["O", 0.4813, 0.5124, 0.9609], ["Al", 0.5709, 0.6793, 0.9289], ["O", 0.1833, 0.4464, 0.7087], ["Ge", 0.3317, 0.436, 0.9382], ["Ge", 0.0052, 0.3428, 0.9495], ["Al", 0.649, 0.0983, 0.765], ["O", 0.0042, 0.5027, 0.6354], ["O", 0.4365, 0.4608, 0.6954], ["Ge", 0.0539, 0.0268, 0.8157], ["O", 0.4132, 0.8679, 0.9189], ["O", 0.5154, 0.714, 0.7388], ["O", 0.1348, 0.6758, 0.9145], ["O", 0.6867, 0.111, 0.92], ["O", 0.8439, 0.487, 0.9122], ["O", 0.9768, 0.7336, 0.7788], ["O", 0.472, 0.4589, 0.7609], ["Al", 0.4353, 0.5966, 0.7664], ["Ge", 0.8289, 0.6339, 0.9212], ["O", 0.1868, 0.2478, 0.6737], ["Ge", 0.1404, 0.2673, 0.7087], ["Ge", 0.4864, 0.1338, 0.6612], ["O", 0.9181, 0.3531, 0.6871], ["O", 0.2884, 0.286, 0.9196], ["O", 0.431, 0.4556, 0.8348], ["O", 0.9908, 0.5302, 0.7343]]}, "structure_after_r2scan": {"lattice_angstrom": [[9.567, 5.524, 0.0], [-9.567, 5.524, 0.0], [0.0, 0.0, 46.976]], "sites_fractional": [["Ga", 0.9985, 0.4965, 0.5963], ["Ga", 0.1649, 0.8296, 0.5927], ["Ga", 0.996, 0.9976, 0.5961], ["Ga", 0.1759, 0.3354, 0.5979], ["Ga", 0.3347, 0.6701, 0.5972], ["Ga", 0.3251, 0.1594, 0.5981], ["Ga", 0.4993, 0.5014, 0.6005], ["Ga", 0.6662, 0.8331, 0.5973], ["Ga", 0.5018, 0.0062, 0.5977], ["Ga", 0.6708, 0.3357, 0.598], ["Ga", 0.8333, 0.6679, 0.597], ["Ga", 0.8333, 0.1685, 0.597], ["N", 0.1659, 0.6637, 0.5823], ["N", 0.3329, 0.9992, 0.5832], ["N", 0.165, 0.1643, 0.5836], ["N", 0.3381, 0.5057, 0.5839], ["N", 0.5008, 0.8383, 0.5845], ["N", 0.4964, 0.3299, 0.5866], ["N", 0.6652, 0.6658, 0.5835], ["N", 0.832, 0.001, 0.5837], ["N", 0.6678, 0.1693, 0.583], ["N", 0.835, 0.502, 0.5833], ["N", 0.9994, 0.8331, 0.5823], ["N", 0.0061, 0.3327, 0.5843], ["Ga", 0.1667, 0.6654, 0.5412], ["Ga", 0.3344, 0.0009, 0.5416], ["Ga", 0.1666, 0.1665, 0.542], ["Ga", 0.3348, 0.5011, 0.5425], ["Ga", 0.5003, 0.8343, 0.5425], ["Ga", 0.4997, 0.3334, 0.5434], ["Ga", 0.666, 0.6662, 0.5424], ["Ga", 0.8328, 0.0001, 0.5421], ["Ga", 0.6668, 0.1672, 0.542], ["Ga", 0.8335, 0.5006, 0.542], ["Ga", 0.9989, 0.8329, 0.5413], ["Ga", 0.0013, 0.333, 0.5424], ["N", 0.0, 0.5, 0.5284], ["N", 0.1667, 0.8333, 0.5284], ["N", 0.0, 0.0, 0.5284], ["N", 0.1667, 0.3333, 0.5284], ["N", 0.3333, 0.6667, 0.5284], ["N", 0.3333, 0.1667, 0.5284], ["N", 0.5, 0.5, 0.5284], ["N", 0.6667, 0.8333, 0.5284], ["N", 0.5, 0.0, 0.5284], ["N", 0.6667, 0.3333, 0.5284], ["N", 0.8333, 0.6667, 0.5284], ["N", 0.8333, 0.1667, 0.5284], ["Ga", 0.0, 0.5, 0.4867], ["Ga", 0.1667, 0.8333, 0.4867], ["Ga", 0.0, 0.0, 0.4867], ["Ga", 0.1667, 0.3333, 0.4867], ["Ga", 0.3333, 0.6667, 0.4867], ["Ga", 0.3333, 0.1667, 0.4867], ["Ga", 0.5, 0.5, 0.4867], ["Ga", 0.6667, 0.8333, 0.4867], ["Ga", 0.5, 0.0, 0.4867], ["Ga", 0.6667, 0.3333, 0.4867], ["Ga", 0.8333, 0.6667, 0.4867], ["Ga", 0.8333, 0.1667, 0.4867], ["N", 0.1667, 0.6667, 0.4731], ["N", 0.3333, 1.0, 0.4731], ["N", 0.1667, 0.1667, 0.4731], ["N", 0.3333, 0.5, 0.4731], ["N", 0.5, 0.8333, 0.4731], ["N", 0.5, 0.3333, 0.4731], ["N", 0.6667, 0.6667, 0.4731], ["N", 0.8333, 1.0, 0.4731], ["N", 0.6667, 0.1667, 0.4731], ["N", 0.8333, 0.5, 0.4731], ["N", 0.0, 0.8333, 0.4731], ["N", 1.0, 0.3333, 0.4731], ["Ga", 0.1667, 0.6667, 0.4314], ["Ga", 0.3333, 1.0, 0.4314], ["Ga", 0.1667, 0.1667, 0.4314], ["Ga", 0.3333, 0.5, 0.4314], ["Ga", 0.5, 0.8333, 0.4314], ["Ga", 0.5, 0.3333, 0.4314], ["Ga", 0.6667, 0.6667, 0.4314], ["Ga", 0.8333, 1.0, 0.4314], ["Ga", 0.6667, 0.1667, 0.4314], ["Ga", 0.8333, 0.5, 0.4314], ["Ga", 0.0, 0.8333, 0.4314], ["Ga", 1.0, 0.3333, 0.4314], ["N", 0.0, 0.5, 0.4178], ["N", 0.1667, 0.8333, 0.4178], ["N", 0.0, 0.0, 0.4178], ["N", 0.1667, 0.3333, 0.4178], ["N", 0.3333, 0.6667, 0.4178], ["N", 0.3333, 0.1667, 0.4178], ["N", 0.5, 0.5, 0.4178], ["N", 0.6667, 0.8333, 0.4178], ["N", 0.5, 0.0, 0.4178], ["N", 0.6667, 0.3333, 0.4178], ["N", 0.8333, 0.6667, 0.4178], ["N", 0.8333, 0.1667, 0.4178], ["Ga", 0.0, 0.5, 0.3761], ["Ga", 0.1667, 0.8333, 0.3761], ["Ga", 0.0, 0.0, 0.3761], ["Ga", 0.1667, 0.3333, 0.3761], ["Ga", 0.3333, 0.6667, 0.3761], ["Ga", 0.3333, 0.1667, 0.3761], ["Ga", 0.5, 0.5, 0.3761], ["Ga", 0.6667, 0.8333, 0.3761], ["Ga", 0.5, 0.0, 0.3761], ["Ga", 0.6667, 0.3333, 0.3761], ["Ga", 0.8333, 0.6667, 0.3761], ["Ga", 0.8333, 0.1667, 0.3761], ["N", 0.1667, 0.6667, 0.3625], ["N", 0.3333, 1.0, 0.3625], ["N", 0.1667, 0.1667, 0.3625], ["N", 0.3333, 0.5, 0.3625], ["N", 0.5, 0.8333, 0.3625], ["N", 0.5, 0.3333, 0.3625], ["N", 0.6667, 0.6667, 0.3625], ["N", 0.8333, 1.0, 0.3625], ["N", 0.6667, 0.1667, 0.3625], ["N", 0.8333, 0.5, 0.3625], ["N", 0.0, 0.8333, 0.3625], ["N", 1.0, 0.3333, 0.3625], ["H", 0.3333, 1.0, 0.3408], ["H", 0.1667, 0.1667, 0.3408], ["H", 0.3333, 0.5, 0.3408], ["H", 0.5, 0.8333, 0.3408], ["H", 0.6667, 0.6667, 0.3408], ["H", 0.6667, 0.1667, 0.3408], ["H", 0.8333, 0.5, 0.3408], ["H", 0.0, 0.8333, 0.3408], ["H", 1.0, 0.3333, 0.3408], ["Ga", 0.9977, 0.4993, 0.0018], ["Ga", 0.1677, 0.8318, 0.0017], ["Ga", 0.0009, 0.9989, 0.9987], ["Ga", 0.1684, 0.3359, 0.0022], ["Ga", 0.3285, 0.6672, 0.0012], ["Ga", 0.3343, 0.1661, 0.0013], ["Ga", 0.4978, 0.4997, 0.9995], ["Ga", 0.6594, 0.8313, 0.997], ["Ga", 0.5018, 0.0033, 0.0014], ["Ga", 0.6681, 0.3325, 0.9998], ["Ga", 0.8365, 0.667, 0.9954], ["Ga", 0.8361, 0.1668, 0.0012], ["N", 0.1631, 0.6663, 0.0151], ["N", 0.3341, 0.9989, 0.0148], ["N", 0.1662, 0.1675, 0.0137], ["N", 0.3341, 0.5029, 0.0143], ["N", 0.499, 0.8339, 0.0134], ["N", 0.5008, 0.3348, 0.0133], ["N", 0.6682, 0.6685, 0.0106], ["N", 0.8302, 0.9938, 0.0119], ["N", 0.67, 0.1678, 0.0145], ["N", 0.8309, 0.502, 0.0131], ["N", 0.9995, 0.8314, 0.0129], ["N", 0.0018, 0.3335, 0.0153], ["Ga", 0.1662, 0.6667, 0.056], ["Ga", 0.3335, 0.9996, 0.0558], ["Ga", 0.1661, 0.1664, 0.0553], ["Ga", 0.3337, 0.5005, 0.0556], ["Ga", 0.5006, 0.8336, 0.055], ["Ga", 0.5004, 0.3339, 0.055], ["Ga", 0.6679, 0.6676, 0.0536], ["Ga", 0.8326, 0.9983, 0.0543], ["Ga", 0.6674, 0.1673, 0.0555], ["Ga", 0.8326, 0.5011, 0.0547], ["Ga", 0.9991, 0.8323, 0.0545], ["Ga", 0.0003, 0.3334, 0.056], ["N", 0.0, 0.5, 0.0689], ["N", 0.1667, 0.8333, 0.0689], ["N", 0.0, 0.0, 0.0689], ["N", 0.1667, 0.3333, 0.0689], ["N", 0.3333, 0.6667, 0.0689], ["N", 0.3333, 0.1667, 0.0689], ["N", 0.5, 0.5, 0.0689], ["N", 0.6667, 0.8333, 0.0689], ["N", 0.5, 0.0, 0.0689], ["N", 0.6667, 0.3333, 0.0689], ["N", 0.8333, 0.6667, 0.0689], ["N", 0.8333, 0.1667, 0.0689], ["Ga", 0.0, 0.5, 0.1106], ["Ga", 0.1667, 0.8333, 0.1106], ["Ga", 0.0, 0.0, 0.1106], ["Ga", 0.1667, 0.3333, 0.1106], ["Ga", 0.3333, 0.6667, 0.1106], ["Ga", 0.3333, 0.1667, 0.1106], ["Ga", 0.5, 0.5, 0.1106], ["Ga", 0.6667, 0.8333, 0.1106], ["Ga", 0.5, 0.0, 0.1106], ["Ga", 0.6667, 0.3333, 0.1106], ["Ga", 0.8333, 0.6667, 0.1106], ["Ga", 0.8333, 0.1667, 0.1106], ["N", 0.1667, 0.6667, 0.1242], ["N", 0.3333, 1.0, 0.1242], ["N", 0.1667, 0.1667, 0.1242], ["N", 0.3333, 0.5, 0.1242], ["N", 0.5, 0.8333, 0.1242], ["N", 0.5, 0.3333, 0.1242], ["N", 0.6667, 0.6667, 0.1242], ["N", 0.8333, 1.0, 0.1242], ["N", 0.6667, 0.1667, 0.1242], ["N", 0.8333, 0.5, 0.1242], ["N", 0.0, 0.8333, 0.1242], ["N", 1.0, 0.3333, 0.1242], ["Ga", 0.1667, 0.6667, 0.1659], ["Ga", 0.3333, 1.0, 0.1659], ["Ga", 0.1667, 0.1667, 0.1659], ["Ga", 0.3333, 0.5, 0.1659], ["Ga", 0.5, 0.8333, 0.1659], ["Ga", 0.5, 0.3333, 0.1659], ["Ga", 0.6667, 0.6667, 0.1659], ["Ga", 0.8333, 1.0, 0.1659], ["Ga", 0.6667, 0.1667, 0.1659], ["Ga", 0.8333, 0.5, 0.1659], ["Ga", 0.0, 0.8333, 0.1659], ["Ga", 1.0, 0.3333, 0.1659], ["N", 0.0, 0.5, 0.1795], ["N", 0.1667, 0.8333, 0.1795], ["N", 0.0, 0.0, 0.1795], ["N", 0.1667, 0.3333, 0.1795], ["N", 0.3333, 0.6667, 0.1795], ["N", 0.3333, 0.1667, 0.1795], ["N", 0.5, 0.5, 0.1795], ["N", 0.6667, 0.8333, 0.1795], ["N", 0.5, 0.0, 0.1795], ["N", 0.6667, 0.3333, 0.1795], ["N", 0.8333, 0.6667, 0.1795], ["N", 0.8333, 0.1667, 0.1795], ["Ga", 0.0, 0.5, 0.2212], ["Ga", 0.1667, 0.8333, 0.2212], ["Ga", 0.0, 0.0, 0.2212], ["Ga", 0.1667, 0.3333, 0.2212], ["Ga", 0.3333, 0.6667, 0.2212], ["Ga", 0.3333, 0.1667, 0.2212], ["Ga", 0.5, 0.5, 0.2212], ["Ga", 0.6667, 0.8333, 0.2212], ["Ga", 0.5, 0.0, 0.2212], ["Ga", 0.6667, 0.3333, 0.2212], ["Ga", 0.8333, 0.6667, 0.2212], ["Ga", 0.8333, 0.1667, 0.2212], ["N", 0.1667, 0.6667, 0.2348], ["N", 0.3333, 1.0, 0.2348], ["N", 0.1667, 0.1667, 0.2348], ["N", 0.3333, 0.5, 0.2348], ["N", 0.5, 0.8333, 0.2348], ["N", 0.5, 0.3333, 0.2348], ["N", 0.6667, 0.6667, 0.2348], ["N", 0.8333, 1.0, 0.2348], ["N", 0.6667, 0.1667, 0.2348], ["N", 0.8333, 0.5, 0.2348], ["N", 0.0, 0.8333, 0.2348], ["N", 1.0, 0.3333, 0.2348], ["H", 0.3333, 1.0, 0.2565], ["H", 0.1667, 0.1667, 0.2565], ["H", 0.3333, 0.5, 0.2565], ["H", 0.5, 0.8333, 0.2565], ["H", 0.6667, 0.6667, 0.2565], ["H", 0.6667, 0.1667, 0.2565], ["H", 0.8333, 0.5, 0.2565], ["H", 0.0, 0.8333, 0.2565], ["H", 1.0, 0.3333, 0.2565], ["O", 0.4467, 0.7154, 0.8571], ["O", 0.0127, 0.5005, 0.8655], ["O", 0.3125, 0.8001, 0.7287], ["Ge", 0.7647, 0.1201, 0.7181], ["Al", 0.6066, 0.4537, 0.7565], ["Ge", 0.0195, 0.4778, 0.7026], ["O", 0.1955, 0.5213, 0.8249], ["O", 0.5332, 0.3354, 0.726], ["Ge", 0.1569, 0.6568, 0.6475], ["O", 0.2795, 0.0718, 0.6382], ["O", 0.6862, 0.0972, 0.7982], ["O", 0.4921, 0.8194, 0.6844], ["Al", 0.861, 0.5683, 0.8014], ["Al", 0.8513, 0.3992, 0.7604], ["O", 0.6877, 0.9971, 0.8544], ["O", 0.8413, 0.6895, 0.6358], ["O", 0.5368, 0.5297, 0.6392], ["Ge", 0.4752, 0.8113, 0.7203], ["O", 0.9174, 0.2552, 0.8323], ["O", 0.8742, 0.1773, 0.963], ["O", 0.6708, 0.323, 0.9612], ["O", 0.5084, 0.2141, 0.9117], ["O", 0.7085, 0.3552, 0.6362], ["O", 0.1274, 0.656, 0.6861], ["Ge", 0.2549, 0.7498, 0.9384], ["O", 0.4367, 0.2692, 0.668], ["O", 0.9159, 0.7427, 0.8927], ["Al", 0.6566, 0.8896, 0.6689], ["Al", 0.0566, 0.3874, 0.8498], ["Al", 0.7593, 0.7014, 0.7128], ["O", 0.3547, 0.9849, 0.6894], ["O", 0.9969, 0.9805, 0.6351], ["O", 0.6987, 0.6137, 0.7431], ["Ge", 0.1801, 0.0001, 0.9481], ["O", 0.3034, 0.6672, 0.9631], ["O", 0.9994, 0.4827, 0.9636], ["Ge", 0.6221, 0.8276, 0.867], ["Ge", 0.9857, 0.8478, 0.7571], ["Al", 0.2828, 0.8693, 0.7629], ["O", 0.1599, 0.3337, 0.8672], ["O", 0.8624, 0.6827, 0.9567], ["O", 0.6126, 0.818, 0.9563], ["Ge", 0.994, 0.5074, 0.9013], ["Ge", 0.5943, 0.1815, 0.939], ["Al", 0.5921, 0.3682, 0.6901], ["O", 0.075, 0.9879, 0.7801], ["O", 0.2728, 0.3451, 0.6313], ["O", 0.9641, 0.4804, 0.7913], ["O", 0.3394, 0.2006, 0.8662], ["O", 0.739, 0.0639, 0.6831], ["O", 0.382, 0.5745, 0.9171], ["O", 0.8317, 0.1795, 0.6356], ["O", 0.2047, 0.2233, 0.7345], ["Ge", 0.8707, 0.7445, 0.857], ["Ge", 0.6926, 0.657, 0.6544], ["O", 0.0307, 0.9944, 0.9604], ["O", 0.1393, 0.8011, 0.6336], ["Ge", 0.2625, 0.2843, 0.8488], ["O", 0.5255, 0.0231, 0.9621], ["O", 0.6187, 0.9743, 0.7367], ["O", 0.7176, 0.778, 0.6838], ["O", 0.0787, 0.8731, 0.6848], ["Ge", 0.3045, 0.3241, 0.6662], ["Ge", 0.1523, 0.5685, 0.791], ["O", 0.3308, 0.1406, 0.963], ["Ge", 0.2034, 0.8495, 0.7049], ["Ge", 0.576, 0.9295, 0.9317], ["Ge", 0.3871, 0.5893, 0.8306], ["Al", 0.3758, 0.348, 0.7288], ["O", 0.7067, 0.5517, 0.6858], ["O", 0.9291, 0.1508, 0.7274], ["O", 0.8641, 0.9944, 0.8097], ["O", 0.2179, 0.505, 0.7656], ["O", 0.6205, 0.8302, 0.905], ["O", 0.1902, 0.8467, 0.9607], ["Ge", 0.3428, 0.1795, 0.9026], ["Ge", 0.7901, 0.0886, 0.8245], ["O", 0.2128, 0.008, 0.9118], ["O", 0.6498, 0.5966, 0.9158], ["O", 0.8373, 0.6026, 0.8355], ["O", 0.7142, 0.7499, 0.8544], ["O", 0.0132, 0.8962, 0.8419], ["O", 0.0118, 0.3641, 0.9134], ["Ge", 0.7578, 0.2538, 0.6566], ["O", 0.4592, 0.6645, 0.7984], ["O", 0.3164, 0.686, 0.6362], ["O", 0.1489, 0.8694, 0.7401], ["O", 0.431, 0.024, 0.7672], ["O", 0.6096, 0.2122, 0.6815], ["O", 0.7417, 0.2272, 0.7451], ["O", 0.1682, 0.3565, 0.9611], ["O", 0.6653, 0.822, 0.636], ["Ge", 0.1076, 0.9347, 0.6501], ["O", 0.9025, 0.854, 0.7269], ["O", 0.5171, 0.0486, 0.6365], ["O", 0.2169, 0.7456, 0.7892], ["O", 0.1685, 0.1783, 0.8201], ["O", 0.7241, 0.4284, 0.7782], ["O", 0.472, 0.5082, 0.9608], ["Al", 0.5584, 0.6704, 0.9296], ["O", 0.1317, 0.4123, 0.704], ["Ge", 0.3222, 0.4281, 0.938], ["Ge", 0.9971, 0.3369, 0.9496], ["Al", 0.6027, 0.0762, 0.7672], ["O", 0.0186, 0.5032, 0.6357], ["O", 0.3848, 0.4312, 0.6957], ["Ge", 0.0283, 0.011, 0.8146], ["O", 0.4029, 0.8622, 0.9189], ["O", 0.4837, 0.6836, 0.7381], ["O", 0.1242, 0.6696, 0.9139], ["O", 0.6766, 0.1034, 0.9195], ["O", 0.8322, 0.4801, 0.9129], ["O", 0.9314, 0.7062, 0.7785], ["O", 0.4382, 0.4362, 0.7619], ["Al", 0.4012, 0.5737, 0.7668], ["Ge", 0.8153, 0.6265, 0.9214], ["O", 0.1355, 0.1905, 0.6779], ["Ge", 0.0931, 0.2366, 0.7111], ["Ge", 0.4367, 0.1037, 0.6613], ["O", 0.867, 0.3483, 0.6865], ["O", 0.2804, 0.2795, 0.9189], ["O", 0.4024, 0.4411, 0.835], ["O", 0.96, 0.5099, 0.7337]]}, "definitions": "The barrier for holes is the channel's valence edge less the insulator's, and that for electrons is the insulator's conduction edge less the channel's. By our own rule, the glass's valence edge passes over one filled level for every 20 anions, which in oxides usually puts it 0.2 to 0.7 eV under the highest, and with nitrogen can put it further. Its conduction edge passes over up to as many empty levels that are spread over fewer than ten atoms.", "run_times": ["r²SCAN and HSE06 on the channel's crystal (4 atoms): 11 s on 16 vCPUs (Intel Xeon).", "melt, quench and vibrations of the glass with PET-MAD, 6 runs (114 atoms): 1,152 to 2,386 s each on 4 vCPUs (AMD EPYC, Intel Xeon).", "r²SCAN relaxation of the glass in the DFT code, 6 runs (114 atoms): 178 to 1,010 s each on 16 vCPUs (Intel Xeon).", "levels of the glass in the DFT code, once with HSE06 and twice with dielectric-dependent PBE0, 6 runs (114 atoms): 486 to 1,150 s each on 16 vCPUs (AMD EPYC, Intel Xeon).", "melt and quench of the insulator on the channel with PET-MAD, 10 runs (291 atoms): 1,001 to 6,511 s each on 16 vCPUs (AMD EPYC, Intel Xeon).", "r²SCAN relaxation of the stack in the DFT code, 10 runs (381 atoms): 354 to 952 s each on 16 vCPUs (AMD EPYC, Intel Xeon)."]}